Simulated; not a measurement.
{"formula": "CsCuCo2Cl8", "space_group": "R-3", "property": "orbital make-up of the electronic states", "method": {"name": "r²SCAN+U+rVV10 (U = 2.3 eV on Co), with Löwdin's projections of the states", "program": "our DFT code", "known_error": "In our tests on eleven compounds of Cr to Ni, VASP's U, which acts on other orbitals than our DFT code's, gave the d states 1 to 9 points more of the valence edge, in one made the lowest empty state another band's, and moved the d states' centre up by up to 0.4 eV and the anion's p down by up to 0.6 in the five where those were compared, while another choice of orbitals often changes a share by 10 to 60% of itself."}, "notes": ["Our DFT code projects the states on free atoms' orbitals, made orthogonal by Löwdin's method, and our own script averages over energy, so counts and shares are approximate.", "A shell's centre is the mean energy of the middle 80% of its filled states, over all its element's atoms, and its marks are the means around their 10% and 90% points. Its count includes its share of the bonds, so a formally empty shell has one too.", "Energies are from the valence-band top, and states are counted down to −12 eV, or −17 for Cs 5p and Cl 3p. A shell may have gaps between its marks, so its centre is a mean and needn't be a level. Weight in a distant band can pull a mark far out, and the centre too.", "The U lowers the filled states of the shell that it acts on and raises the empty ones, so these figures depend on its size.", "The shares of the highest filled and the lowest empty state are means over any states that are degenerate with them. Those within 0.3 eV can differ, since a flatter band nearby can outweigh that state.", "The rest of the states lies in shells that aren't named, such as most elements' outer s, or in no orbital, as between the atoms. Most metals' empty p shells aren't projected on, so their neighbours' counts and shares take in part of that weight.", "The empty d shell of Cs isn't projected on, so the other atoms' shares take in part of that weight.", "These states are calculated without spin–orbit coupling, which would split Cs 5p.", "The remaining notes are on the crystal's structure and ground state.", "r²SCAN binds monovalent Cu in halides too weakly against divalent Cu and the metal, by 0.3 to 0.5 eV for each Cu atom in our tests against measurement. So it makes the real CuCl, CuBr and CuI unstable, and halides with less Cu too stable.", "r²SCAN+U+rVV10 can choose the wrong magnetic order, or give one to a crystal that really has none."], "caution": "The crystal's structure or ground state is in some doubt; see the notes after the results.", "structure": {"cell": {"a": 6.166, "c": 26.819}, "sites": [["Cs", "3a", 0, 0, 0], ["Cu", "3b", 0, 0, 0.5], ["Co", "6c", 0, 0, 0.2395], ["Cl", "6c", 0, 0, 0.3218], ["Cl", "18f", 0.0304, 0.3476, 0.1157]], "relaxed_in": "r²SCAN+U+rVV10 (U = 2.3 eV on Co)", "starting_structure": "a calculated one from the Alexandria database"}, "values": {"filled_shells": {"Cs 5p": {"electrons_per_atom": 6.0, "centre_eV": -6.12, "lower_mark_eV": -6.2, "upper_mark_eV": -5.6}, "Cu 3d": {"electrons_per_atom": 9.2, "centre_eV": -3.5, "lower_mark_eV": -5.0, "upper_mark_eV": -1.8}, "Co 3d": {"electrons_per_atom": 7.2, "centre_eV": -3.07, "lower_mark_eV": -4.9, "upper_mark_eV": -0.6}, "Cl 3p": {"electrons_per_atom": 5.5, "centre_eV": -2.07, "lower_mark_eV": -4.5, "upper_mark_eV": -0.5}}, "shares_within_0.3_eV_of_the_valence_band_top_percent": {"Cl 3p": 77, "Co 3d": 20, "Cu 3d": 1, "the rest": 1}, "shares_within_0.3_eV_of_the_conduction_band_bottom_percent": {"Cl 3p": 60, "Cu 3d": 34, "Co 3d": 4, "the rest": 2}, "shares_of_the_highest_filled_state_percent": {"Cl 3p": 70, "Co 3d": 26, "Cu 3d": 2, "the rest": 1}, "shares_of_the_lowest_empty_state_percent": {"Cl 3p": 57, "Cu 3d": 37, "Co 3d": 3, "the rest": 3}, "other_spins_edge_below_the_valence_band_top_eV": 0.13, "other_spins_edge_above_the_conduction_band_bottom_eV": 2.93, "top_and_bottom_have_opposite_spins": true}, "ground_state": {"method": "r²SCAN+U+rVV10", "program": "our DFT code", "energy_above_hull_meV_per_atom": 74, "magnetic_order": "ferrimagnetic", "kind_of_order_is_decided_in_this_method": false}, "notes_on_the_results": {"notes": ["The highest energy at which Cs 5p holds most of the states is −5.95 eV, and the next band begins 0.45 eV above that.", "The remaining notes are on the crystal's structure and ground state.", "The magnetic order is undecided, since the lowest states are too close to rank with confidence.", "The gap depends on the order: in r²SCAN+U+rVV10 and on the same k-points, another state, with opposed spins and no net moment, has a gap that is 0.06 eV wider.", "The electrons with a U may settle in several states, and this is the lowest that a search found in this cell.", "The crystal has moments on Cu, which has no U, and in our tests on such compounds so narrow a gap in r²SCAN+U+rVV10 was typically a seventh of HSE06's."]}, "run_times": {"this_property": ["Our DFT code, r²SCAN+U+rVV10 single point with density of states (12 atoms, 6×6×6 k-mesh, 11×11×11 k-mesh for the density of states, spin-polarised): 2.0 min on 16 vCPUs (Intel Xeon)."]}}